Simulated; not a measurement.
{"formula": "SbNH3F6", "space_group": "C2/c", "property": "orbital make-up of the electronic states", "method": {"name": "r²SCAN+rVV10, with Löwdin's projections of the states", "program": "our DFT code", "known_error": "In our tests on 61 crystals, our DFT code and VASP agreed within 0.05 eV on a centre and 1 point on a share nine times in ten, but another choice of orbitals often changes a share by 10 to 60% of itself, and typically moves a centre by 0.1 eV, or by 0.3 for an early metal's d and 0.7 for a metal's p."}, "notes": ["Our DFT code projects the states on free atoms' orbitals, made orthogonal by Löwdin's method, and our own script averages over energy, so counts and shares are approximate.", "A shell's centre is the mean energy of the middle 80% of its filled states, over all its element's atoms, and its marks are the means around their 10% and 90% points. Its count includes its share of the bonds, so a formally empty shell has one too.", "What a shell has below the lowest energy that is counted, as in the 2s bands of N, O and F, is left out, so its count can be short.", "Energies are from the valence-band top, and states are counted down to −12 eV, or −17 for Sb 5s. A shell may have gaps between its marks, so its centre is a mean and needn't be a level. Weight in a distant band can pull a mark far out, and the centre too.", "The shares of the highest filled and the lowest empty state are means over any states that are degenerate with them. Those within 0.3 eV can differ, since a flatter band nearby can outweigh that state.", "The rest of the states lies in shells that aren't named, such as most elements' outer s, or in no orbital, as between the atoms.", "These states are calculated without spin–orbit coupling, which would split Sb 5p.", "The remaining notes are on the crystal's structure and ground state.", "In a crystal of molecules, the gap in r²SCAN+rVV10 was typically 35 to 45% narrower than by G₀W₀ in our tests."], "values": {"filled_shells": {"Sb 5s": {"electrons_per_atom": 0.6, "centre_eV": -6.6, "lower_mark_eV": -7.3, "upper_mark_eV": -6.1}, "Sb 5p": {"electrons_per_atom": 0.8, "centre_eV": -3.4, "lower_mark_eV": -4.0, "upper_mark_eV": -2.1}, "N 2p": {"electrons_per_atom": 3.7, "centre_eV": -5.99, "lower_mark_eV": -7.7, "upper_mark_eV": -3.0}, "H 1s": {"electrons_per_atom": 0.4, "centre_eV": -5.82, "lower_mark_eV": -7.7, "upper_mark_eV": -3.7}, "F 2p": {"electrons_per_atom": 5.6, "centre_eV": -1.33, "lower_mark_eV": -3.8, "upper_mark_eV": -0.2}}, "shares_within_0.3_eV_of_the_valence_band_top_percent": {"F 2p": 99}, "shares_within_0.3_eV_of_the_conduction_band_bottom_percent": {"Sb 5s": 48, "F 2p": 28, "H 1s": 9, "N 2p": 1, "Sb 5p": 1, "the rest": 12}, "shares_of_the_highest_filled_state_percent": {"F 2p": 99}, "shares_of_the_lowest_empty_state_percent": {"Sb 5s": 48, "F 2p": 26, "H 1s": 11, "N 2p": 1, "the rest": 13}}, "structure": {"cell": {"a": 7.235, "b": 12.284, "c": 10.318, "beta": 91.67}, "sites": [["Sb", "4a", 0, 0, 0], ["Sb", "4e", 0, 0.345, 0.25], ["N", "8f", 0.0162, 0.337, 0.681], ["H", "8f", 0.0125, 0.2575, 0.6472], ["H", "8f", 0.0864, 0.3818, 0.8666], ["H", "8f", 0.1445, 0.3704, 0.6644], ["F", "8f", 0.0205, 0.116, 0.6212], ["F", "8f", 0.0845, 0.3393, 0.4258], ["F", "8f", 0.1051, 0.0941, 0.3781], ["F", "8f", 0.1658, 0.4588, 0.2131], ["F", "8f", 0.1848, 0.2438, 0.2056], ["F", "8f", 0.2394, 0.0517, 0.0497]], "relaxed_in": "r²SCAN+rVV10", "starting_structure": "a calculated one from the Materials Project"}, "ground_state": {"method": "r²SCAN+rVV10", "program": "our DFT code", "energy_above_hull_meV_per_atom": 39, "magnetic_order": "none"}, "run_times": {"this_property": ["Our DFT code, r²SCAN+rVV10 single point with density of states (44 atoms, 48 k-points, 486-point k-mesh for the density of states): 2.1 min on 16 vCPUs (Intel Xeon)."]}}